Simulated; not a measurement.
{"formula": "Sr2FeMoO6", "space_group": "I4/m", "property": "surface energy and work function", "of": {"face": "(1 0 1)", "terminations": ["O, with SrO at 0.12 Å, O at 0.27 Å and Mo at 1.25 Å beneath it as cut", "Fe, with O at 1.03 Å beneath it as cut"]}, "method": {"name": "r²SCAN on a slab", "program": "dft", "known_error": "In our r²SCAN tests on four faces of Fe and Ni, work functions were 0.25 to 1.0 eV too low, and Fe's mean surface energy matched measurement; other magnets' are untested."}, "notes": ["The slab was started in the crystal's magnetic order, and no other was tried at the face.", "The surface stress is rough: in our test on one face of a metal, it went from 0.8 to 1.9 N/m with the mesh and the thickness.", "The moments are sizes, for each element's outermost atoms, however deep those lie. Each is within a sphere whose radius is about 0.4 of its atom's shortest bond, so a change in that bond at the face changes the value by that alone.", "The cut breaks 22.3 Sr–O (2.63 to 2.96 Å) and 11.1 Fe–O (2.02 to 2.03 Å) bonds per nm², for the two new faces together.", "The slab's two sides differ, so its energy and stress are their means, and any pair of numbers is in the order of the terminations.", "In r²SCAN+U (U = 2.5 eV on Fe and 2.7 eV on Mo) the crystal has a gap of 0.30 eV. Here it's relaxed and cut without the U, which our slabs keep only for closed shells, or for magnets with a clear gap. The slab's d or f electrons may still have settled in other orbitals than the crystal's, which isn't checked directly.", "The slab's atoms weren't shaken in DFT, so any distortion that orders the orbitals at the face may have been missed. In our tests with a U on six faces whose ions have a choice of orbitals, shaking lowered two surface energies, by 12 and 23%.", "The slab is bare and stoichiometric. A learned potential (PET-OMat) chose its cut and starting positions, from which r²SCAN relaxed it, with its middle held. A reconstruction may have been missed, and no other thickness was tried.", "The remaining notes are on the crystal's structure and ground state.", "Without a U, r²SCAN can turn an insulating oxide or halide with moments into a metal.", "r²SCAN can give a metal moments that are too large, or that the real one lacks, and can choose the wrong order."], "caution": "The crystal's structure or ground state is in some doubt; see the notes after the results.", "structure": {"cell": {"a": 5.557, "c": 7.935}, "sites": [["Sr", "4d", 0, 0.5, 0.25], ["Fe", "2a", 0, 0, 0], ["Mo", "2b", 0, 0, 0.5], ["O", "4e", 0, 0, 0.2554], ["O", "8h", 0.2254, 0.2851, 0]], "relaxed_in": "r²SCAN", "starting_structure": "a calculated one from the Materials Project", "slab": {"atoms": 30, "thickness_A": 13.7, "surface_cell": {"a": 5.56, "b": 5.58, "gamma": 60.2}}}, "values": {"mean_surface_energy_J_per_m2": 1.19, "work_function_eV": [3.59, 3.39], "mean_tensile_surface_stress_averaged_over_directions_N_per_m": -1.4, "outer_atoms_move_out_from_slab_middle_A": [{"O": -0.15}, {"Fe": -0.47}], "moment_within_spheres_of_topmost_atoms_μB": [{"Fe": 3.81}, {"Fe": 2.96}], "their_moment_within_spheres_in_the_crystal_μB": [{"Fe": 3.73}, {"Fe": 3.73}]}, "ground_state": {"method": "r²SCAN", "program": "dft", "energy_above_hull_meV_per_atom": 0, "magnetic_order": "ferrimagnetic"}, "notes_on_the_results": {"notes": ["Another cut of this face gives 1.11 J/m².", "The remaining notes are on the crystal's structure and ground state.", "The Fe ions lie on a symmetry axis and, by a rough count from the net moment, may have their d level partly filled. Uniform strains that split it led to no clearly lower state, but no run started from a Jahn–Teller distortion that alternates from ion to ion. So r²SCAN could have missed a gap that needs such a distortion, or an order of the orbitals or charges."]}, "run_times": {"this_property": ["The learned potential PET-OMat, first guess at the structure, which DFT may not use (10 atoms): 13 s on 4 vCPUs (AMD EPYC).", "The learned potential PET-OMat, screening and relaxations of candidate slabs, 3 runs (at most 96 atoms): from 99 s (1 face) to 4.9 min (12 faces) on 16 vCPUs, summing to 8.7 min.", "r²SCAN relaxation in a fixed cell, 5 runs (spin-polarised, cell with vacuum): from 70 s (30 atoms, 49 k-points, 8 steps) to 3.1 min (60 atoms, 28 k-points, 7 steps) on 16 vCPUs (AMD EPYC), summing to 11 min.", "r²SCAN single point, 10 runs (spin-polarised): from 64 s (10 atoms, 1,500 k-points) to 4.7 min (60 atoms, 60 k-points, cell with vacuum) on 16 vCPUs, summing to 21 min.", "Together these used 11 vCPU-hours.", "These runs were for 5 cuts of its faces together."]}}